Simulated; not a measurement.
{"material": "amorphous Be₀.₉Si₀.₁O₁.₁ on 4H-SiC", "family": "amorphous insulators on GaN and silicon carbide", "design": {"channel": "4H-SiC", "host": "Be", "guest": "Si", "share": 0.1, "nitrogen": 0}, "what": "one cell of amorphous Be₀.₉Si₀.₁O₁.₁", "formula": "Be62O76Si7", "method": "Quenched from the melt with the learned potential PET-MAD, which also gave the vibrations, and relaxed with its cell in r²SCAN (our DFT code). The gap with vibrations is from one snapshot, so its difference from the gap at rest is noisy. A gap is at Γ. It passes over one filled level for every 20 anions, and up to as many empty ones that are spread over fewer than ten atoms. The optical permittivity is from r²SCAN in VASP.", "check_against_measurements": {"summary": "Barriers for holes were compared with 18 photoemission values from three groups, mostly of simple oxides on GaN. A change of insulator within one group's values was 0.63 eV off, against 1.03 eV for predicting no change, but among the metal oxides alone it was hardly better than predicting no change. Barriers for electrons failed the same check (1.6 eV off, no better than no change), and oxynitrides, the interface's own dipole and the other properties are unchecked.", "properties": {"barrier for holes": {"bar": "missed, with an error in a change of 0.63 eV, where 0.5 was allowed and predicting no change gives 1.03", "least_change_taken_as_resolved": "0.65 eV"}}, "failed": {"barrier for electrons": "an error in a change of 1.63 eV, against a bar of 0.50 and 1.60 for predicting no change"}}, "known_limit": "Against 12 measured cases on GaN and SiC, ten of this method's conduction edges were within about 0.8 eV, as often high as low. MgO's was about 3 eV too low, and that of an oxide of Al and Ti 1.5 eV too high. So a change in the barrier for electrons between insulators was no better than predicting none.", "caveats": ["By our own rule, a cell is partly crystallised if its cations' strongest Bragg peak is over half a perfect crystal's. Glassy ones have 0.15 to 0.4 of it, and some lie between.", "The hybrid's gaps of these glasses can miss those of real films by about 2 eV either way. Silica's is 9.9 eV against a measured 8.9 (Afanas'ev and Stesmans, 2000), and MgO's barriers on GaN are 2.3 eV for holes and 0.1 for electrons, against a measured 1.2 and 2.8 (Supardan and colleagues, 2019)."], "quench_ps": 15.3, "partly_crystallised": false, "density_g_cm3": 2.304, "optical_permittivity_zz": 2.523, "gap_ev": {"r2scan": 5.383, "hse06": 6.534, "dielectric_dependent_pbe0": 8.751, "dielectric_dependent_pbe0_with_vibrations": 8.589}, "cations": {"Be": {"anions_around": 3.516, "median_bond_angstrom": 1.598}, "Si": {"anions_around": 4.0, "median_bond_angstrom": 1.629}}, "largest_force_left_ev_angstrom": 0.041, "structure_from_learned_potential": {"lattice_angstrom": [[11.25, 0.0, 0.0], [0.0, 11.25, 0.0], [0.0, 0.0, 11.25]], "sites_fractional": [["Be", 0.8014, 0.7713, 0.917], ["Be", 0.9865, 0.445, 0.4282], ["O", 0.4659, 0.8635, 0.9521], ["O", 0.1918, 0.9182, 0.0349], ["O", 0.3868, 0.8975, 0.1762], ["O", 0.8256, 0.9788, 0.2918], ["O", 0.3114, 0.3504, 0.0074], ["O", 0.4263, 0.2613, 0.6735], ["Be", 0.167, 0.6916, 0.7932], ["O", 0.3444, 0.5958, 0.2554], ["O", 0.8525, 0.424, 0.4161], ["Be", 0.0939, 0.4555, 0.7966], ["O", 0.45, 0.0796, 0.336], ["Si", 0.619, 0.2086, 0.0315], ["O", 0.2983, 0.8136, 0.5904], ["O", 0.0508, 0.9543, 0.3445], ["O", 0.0469, 0.4727, 0.6699], ["Be", 0.5753, 0.4148, 0.4571], ["Be", 0.1481, 0.2443, 0.4429], ["Be", 0.4836, 0.8451, 0.0929], ["Si", 0.9218, 0.8866, 0.3356], ["O", 0.0793, 0.7779, 0.8747], ["Be", 0.3972, 0.9394, 0.3027], ["O", 0.1021, 0.5717, 0.8691], ["Be", 0.3847, 0.7587, 0.6881], ["O", 0.1, 0.5988, 0.2796], ["O", 0.1583, 0.341, 0.8377], ["O", 0.668, 0.6228, 0.7388], ["Be", 0.815, 0.7502, 0.551], ["Be", 0.0591, 0.7047, 0.1975], ["Be", 0.6039, 0.3602, 0.2259], ["Be", 0.6343, 0.3867, 0.9197], ["Be", 0.7556, 0.4074, 0.3224], ["O", 0.3079, 0.7084, 0.8034], ["Be", 0.8836, 0.7409, 0.1181], ["Be", 0.0441, 0.2706, 0.8513], ["O", 0.1681, 0.16, 0.0735], ["O", 0.6931, 0.8371, 0.8657], ["O", 0.0187, 0.5696, 0.4881], ["O", 0.8592, 0.0021, 0.8515], ["Si", 0.9495, 0.1713, 0.5888], ["Be", 0.1341, 0.4769, 0.5432], ["O", 0.8913, 0.8451, 0.4754], ["O", 0.6537, 0.4287, 0.5632], ["Be", 0.3962, 0.6524, 0.1438], ["Si", 0.6186, 0.8397, 0.4382], ["Be", 0.2051, 0.0459, 0.9886], ["Be", 0.9763, 0.0764, 0.8473], ["Be", 0.2364, 0.1751, 0.1922], ["Be", 0.4619, 0.3719, 0.7502], ["O", 0.4759, 0.4165, 0.1963], ["Be", 0.1251, 0.043, 0.7183], ["O", 0.6707, 0.7595, 0.5472], ["O", 0.467, 0.0355, 0.7964], ["Be", 0.2663, 0.834, 0.1184], ["Be", 0.8579, 0.0652, 0.1947], ["O", 0.2807, 0.951, 0.3917], ["Be", 0.3813, 0.7338, 0.9297], ["Be", 0.6678, 0.9959, 0.0761], ["Be", 0.4782, 0.1636, 0.2271], ["O", 0.3631, 0.4591, 0.798], ["Be", 0.3457, 0.0846, 0.8139], ["O", 0.1403, 0.7644, 0.4522], ["O", 0.6245, 0.883, 0.1295], ["Be", 0.5817, 0.7016, 0.6581], ["O", 0.2797, 0.1881, 0.4949], ["O", 0.0761, 0.9435, 0.6239], ["O", 0.3318, 0.0957, 0.9475], ["Be", 0.7201, 0.5311, 0.0937], ["O", 0.2604, 0.0954, 0.707], ["O", 0.6361, 0.3462, 0.3589], ["O", 0.8155, 0.4801, 0.686], ["O", 0.8758, 0.2913, 0.6059], ["Be", 0.1193, 0.8929, 0.9263], ["Be", 0.2885, 0.0953, 0.388], ["Be", 0.0313, 0.1658, 0.0825], ["Be", 0.1677, 0.865, 0.35], ["O", 0.6507, 0.9827, 0.4626], ["O", 0.3178, 0.7122, 0.0503], ["Be", 0.2239, 0.65, 0.2605], ["Be", 0.1433, 0.8287, 0.5935], ["O", 0.9388, 0.7731, 0.2483], ["Be", 0.9193, 0.3961, 0.704], ["O", 0.5244, 0.6981, 0.1442], ["Si", 0.0073, 0.6634, 0.9286], ["Be", 0.5331, 0.9657, 0.7019], ["Be", 0.8123, 0.6135, 0.7356], ["Be", 0.0503, 0.0988, 0.3243], ["O", 0.1061, 0.3741, 0.4516], ["Si", 0.3557, 0.1555, 0.6126], ["O", 0.5889, 0.4179, 0.7895], ["O", 0.604, 0.2097, 0.1767], ["Be", 0.7305, 0.0186, 0.5748], ["Be", 0.467, 0.0073, 0.9317], ["Be", 0.5182, 0.0346, 0.4489], ["Be", 0.5548, 0.7965, 0.8552], ["O", 0.4984, 0.6558, 0.8801], ["O", 0.8688, 0.8382, 0.0183], ["O", 0.5114, 0.823, 0.7144], ["Be", 0.3926, 0.5487, 0.5358], ["Be", 0.8634, 0.2711, 0.9214], ["Si", 0.6494, 0.7513, 0.184], ["O", 0.974, 0.1835, 0.9537], ["Be", 0.4218, 0.4917, 0.2998], ["O", 0.7253, 0.4363, 0.1893], ["Be", 0.305, 0.2134, 0.027], ["O", 0.0328, 0.1604, 0.4707], ["O", 0.4512, 0.6285, 0.6406], ["O", 0.5284, 0.3122, 0.9892], ["Be", 0.9558, 0.941, 0.5615], ["Be", 0.2206, 0.6835, 0.5534], ["O", 0.8846, 0.6884, 0.6431], ["O", 0.6719, 0.7706, 0.3248], ["O", 0.5793, 0.0714, 0.9997], ["O", 0.1846, 0.7849, 0.2273], ["O", 0.1068, 0.0152, 0.8625], ["Be", 0.8496, 0.9668, 0.9849], ["O", 0.4756, 0.8611, 0.4207], ["Be", 0.3589, 0.8994, 0.5011], ["O", 0.2553, 0.5537, 0.536], ["O", 0.6714, 0.9958, 0.6911], ["Be", 0.7914, 0.4052, 0.5469], ["Be", 0.0059, 0.6163, 0.6217], ["O", 0.3662, 0.1982, 0.1586], ["O", 0.7557, 0.6711, 0.1292], ["O", 0.1831, 0.1559, 0.3128], ["O", 0.122, 0.7011, 0.6585], ["Be", 0.6724, 0.4762, 0.6895], ["Be", 0.402, 0.5922, 0.7838], ["O", 0.9985, 0.6628, 0.0723], ["O", 0.8717, 0.6579, 0.8728], ["O", 0.732, 0.2666, 0.9586], ["O", 0.9741, 0.1366, 0.2037], ["O", 0.4586, 0.4849, 0.4337], ["O", 0.4402, 0.0369, 0.5668], ["O", 0.9324, 0.3515, 0.8354], ["Be", 0.7416, 0.9507, 0.7994], ["O", 0.674, 0.5109, 0.9686], ["Be", 0.4277, 0.3609, 0.0798], ["Be", 0.0752, 0.6513, 0.4012], ["Be", 0.6083, 0.5712, 0.8612], ["O", 0.0206, 0.1505, 0.7185], ["Be", 0.278, 0.3904, 0.8832], ["O", 0.8661, 0.05, 0.5741], ["O", 0.791, 0.0514, 0.0762]]}, "structure_after_r2scan": {"lattice_angstrom": [[11.252, -0.125, -0.005], [-0.125, 11.182, -0.199], [-0.005, -0.199, 11.299]], "sites_fractional": [["Be", 0.8019, 0.7699, 0.9215], ["Be", 0.9839, 0.4426, 0.4284], ["O", 0.4647, 0.8629, 0.9536], ["O", 0.1898, 0.9201, 0.0376], ["O", 0.3834, 0.8982, 0.1757], ["O", 0.8276, 0.979, 0.2942], ["O", 0.3167, 0.3495, 0.0066], ["O", 0.4291, 0.2598, 0.6735], ["Be", 0.1672, 0.6924, 0.7917], ["O", 0.3403, 0.5959, 0.2515], ["O", 0.8504, 0.4178, 0.4163], ["Be", 0.093, 0.4532, 0.7944], ["O", 0.477, 0.0715, 0.3274], ["Si", 0.622, 0.2111, 0.0257], ["O", 0.3011, 0.8154, 0.5915], ["O", 0.0509, 0.9529, 0.3453], ["O", 0.0466, 0.472, 0.6679], ["Be", 0.5733, 0.4185, 0.4518], ["Be", 0.1418, 0.245, 0.4472], ["Be", 0.4815, 0.8477, 0.0941], ["Si", 0.9199, 0.8851, 0.3368], ["O", 0.0788, 0.7783, 0.874], ["Be", 0.4005, 0.9481, 0.2996], ["O", 0.1021, 0.5721, 0.867], ["Be", 0.3857, 0.7582, 0.6877], ["O", 0.0944, 0.5952, 0.2774], ["O", 0.1596, 0.341, 0.834], ["O", 0.6683, 0.6224, 0.7372], ["Be", 0.8132, 0.7481, 0.5494], ["Be", 0.0545, 0.7002, 0.1975], ["Be", 0.6059, 0.3676, 0.2183], ["Be", 0.6386, 0.3867, 0.914], ["Be", 0.7561, 0.4088, 0.3187], ["O", 0.3084, 0.7087, 0.8019], ["Be", 0.8829, 0.7426, 0.1175], ["Be", 0.0446, 0.2684, 0.8418], ["O", 0.1698, 0.1626, 0.0781], ["O", 0.6944, 0.836, 0.8729], ["O", 0.0171, 0.57, 0.488], ["O", 0.8628, 0.0, 0.8577], ["Si", 0.949, 0.1692, 0.5945], ["Be", 0.1322, 0.478, 0.5427], ["O", 0.8907, 0.8423, 0.4745], ["O", 0.6505, 0.4231, 0.5603], ["Be", 0.3918, 0.6537, 0.1412], ["Si", 0.6153, 0.8355, 0.4406], ["Be", 0.2065, 0.0476, 0.992], ["Be", 0.9783, 0.0767, 0.8551], ["Be", 0.238, 0.172, 0.1981], ["Be", 0.462, 0.3723, 0.75], ["O", 0.482, 0.4272, 0.1867], ["Be", 0.1261, 0.0443, 0.7224], ["O", 0.6694, 0.7546, 0.5456], ["O", 0.4653, 0.0316, 0.7969], ["Be", 0.2627, 0.8334, 0.1176], ["Be", 0.8561, 0.0655, 0.1978], ["O", 0.2826, 0.9524, 0.3914], ["Be", 0.3795, 0.7332, 0.9296], ["Be", 0.6647, 0.9995, 0.0771], ["Be", 0.4852, 0.1626, 0.2264], ["O", 0.3638, 0.4578, 0.7993], ["Be", 0.347, 0.0848, 0.8157], ["O", 0.1413, 0.7644, 0.4514], ["O", 0.6214, 0.8883, 0.1333], ["Be", 0.5827, 0.698, 0.6574], ["O", 0.2711, 0.1875, 0.5012], ["O", 0.077, 0.944, 0.626], ["O", 0.3338, 0.0958, 0.9501], ["Be", 0.7214, 0.5347, 0.092], ["O", 0.2619, 0.0944, 0.7096], ["O", 0.633, 0.353, 0.3507], ["O", 0.8152, 0.4798, 0.6832], ["O", 0.8731, 0.2874, 0.6071], ["Be", 0.1162, 0.8952, 0.9291], ["Be", 0.2607, 0.0893, 0.4008], ["Be", 0.0327, 0.171, 0.0843], ["Be", 0.1675, 0.8628, 0.3491], ["O", 0.6516, 0.9789, 0.4727], ["O", 0.3144, 0.7101, 0.0477], ["Be", 0.2194, 0.647, 0.2571], ["Be", 0.1452, 0.8301, 0.5949], ["O", 0.9357, 0.7695, 0.2487], ["Be", 0.9177, 0.3967, 0.7026], ["O", 0.5206, 0.7007, 0.1419], ["Si", 0.0071, 0.6632, 0.9269], ["Be", 0.5412, 0.9583, 0.7145], ["Be", 0.8123, 0.6155, 0.7338], ["Be", 0.0461, 0.0955, 0.3192], ["O", 0.1022, 0.3737, 0.4496], ["Si", 0.3542, 0.1536, 0.6124], ["O", 0.5902, 0.4189, 0.7872], ["O", 0.6061, 0.2182, 0.1692], ["Be", 0.7311, 0.015, 0.5841], ["Be", 0.4648, 0.0062, 0.9321], ["Be", 0.5262, 0.0405, 0.4485], ["Be", 0.5559, 0.7931, 0.8593], ["O", 0.4986, 0.6539, 0.8794], ["O", 0.8731, 0.8407, 0.0216], ["O", 0.5154, 0.8191, 0.7183], ["Be", 0.3908, 0.5484, 0.5316], ["Be", 0.8682, 0.2764, 0.9219], ["Si", 0.6464, 0.756, 0.1832], ["O", 0.9762, 0.1902, 0.9559], ["Be", 0.4231, 0.4972, 0.2933], ["O", 0.731, 0.4421, 0.1868], ["Be", 0.3097, 0.2144, 0.0354], ["O", 0.0315, 0.1573, 0.4774], ["O", 0.4506, 0.6252, 0.6396], ["O", 0.5321, 0.3119, 0.981], ["Be", 0.9561, 0.9378, 0.5647], ["Be", 0.2216, 0.685, 0.5518], ["O", 0.8834, 0.6915, 0.6423], ["O", 0.6717, 0.7722, 0.3238], ["O", 0.5808, 0.0711, 0.9964], ["O", 0.1811, 0.7819, 0.2255], ["O", 0.108, 0.0174, 0.8665], ["Be", 0.8496, 0.9676, 0.9897], ["O", 0.4736, 0.8507, 0.4229], ["Be", 0.3638, 0.9013, 0.5011], ["O", 0.2541, 0.5543, 0.5333], ["O", 0.6755, 0.9932, 0.7014], ["Be", 0.7887, 0.4003, 0.5453], ["Be", 0.0043, 0.6192, 0.6211], ["O", 0.3674, 0.1933, 0.1666], ["O", 0.7517, 0.6773, 0.1242], ["O", 0.1775, 0.1541, 0.3157], ["O", 0.1225, 0.703, 0.6577], ["Be", 0.6718, 0.475, 0.6861], ["Be", 0.4011, 0.591, 0.7816], ["O", 0.9957, 0.6613, 0.0697], ["O", 0.8713, 0.6578, 0.871], ["O", 0.7355, 0.2684, 0.9534], ["O", 0.9749, 0.1357, 0.2031], ["O", 0.4576, 0.4878, 0.4273], ["O", 0.4357, 0.0397, 0.5578], ["O", 0.9351, 0.3542, 0.8331], ["Be", 0.7455, 0.947, 0.8058], ["O", 0.6754, 0.5128, 0.9666], ["Be", 0.4371, 0.374, 0.0676], ["Be", 0.073, 0.6495, 0.4003], ["Be", 0.6081, 0.5688, 0.8593], ["O", 0.0218, 0.1537, 0.7248], ["Be", 0.2791, 0.388, 0.8836], ["O", 0.8671, 0.0447, 0.5825], ["O", 0.7894, 0.0533, 0.0794]]}, "run_times": ["r²SCAN and HSE06 on the channel's crystal in our DFT code (8 atoms): 8 s on 16 vCPUs (Intel Xeon).", "melt, quench and vibrations of the glass with PET-MAD, 6 runs (145 atoms): 2,583 to 5,007 s each on 4 vCPUs (AMD EPYC).", "r²SCAN relaxation of the glass in our DFT code, 6 runs (145 atoms): 66 to 202 s each on 16 vCPUs (AMD EPYC).", "levels of the glass in our DFT code, once with HSE06 and twice with dielectric-dependent PBE0, 6 runs (145 atoms): 202 to 421 s each on 16 vCPUs (AMD EPYC, Intel Xeon).", "melt and quench of the insulator on the channel with PET-MAD, 10 runs (316 atoms): 1,033 to 3,113 s each on 16 vCPUs (AMD EPYC, Intel Xeon).", "r²SCAN relaxation of the stack in our DFT code, 10 runs (412 atoms): 125 to 394 s each on 16 vCPUs (AMD EPYC, Intel Xeon)."]}